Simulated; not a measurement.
{"formula": "SrVO2(SeO3)F", "space_group": "Pbca", "property": "point defect", "of": {"defect": "Ni on V's site"}, "method": {"name": "HSE06 supercell at one k-point, with the atoms held where r²SCAN left them after a search in PBEsol, and corrected for its size", "program": "VASP 6.6.1, with our DFT code for the band gap and the permittivities, and pydefect 0.10.1 for the correction", "known_error": "Twelve levels of V to Ni in five semiconductors, none an oxide or halide, lay 0.2 eV too near the valence band on average and up to 0.75."}, "notes": ["Charges from +3 to −3 were calculated, in a supercell of 144 atoms whose images lie 12.7 Å apart. There, at one mean-value k-point, away from Γ, VASP relaxed 38 defect structures with PBEsol, and then, with r²SCAN, the best at each charge that the defect held. A relaxation stops, often at its first step in the second functional, once it is predicted to gain under 4 meV more in the first or 8 meV in the second, and that gain is counted. One that runs out of steps may have up to 50 meV left. The size correction (after Kumagai and Oba) uses a static permittivity of 7.0 to 12.9 by axis.", "Where Ni has a partly filled d or f shell, its levels are less sure, since its structures and spins come from semilocal functionals, and a hybrid too can misplace such a shell.", "Only the nearest neighbours are listed, so longer bonds may be left out.", "The remaining notes are on the crystal's structure and ground state.", "In our tests on thirteen oxides of pentavalent V, the gap in r²SCAN was from 13% narrower than the measured one to 30% wider, and more often wider."], "caution": "Some of these results are doubtful; see the notes after them.", "structure": {"cell": {"a": 8.033, "b": 12.888, "c": 9.806}, "sites": [["Sr", "8c", 0.136, 0.1792, 0.2341], ["V", "8c", 0.0862, 0.5962, 0.9511], ["Se", "8c", 0.1707, 0.5915, 0.5542], ["O", "8c", 0.0484, 0.0158, 0.373], ["O", "8c", 0.1284, 0.6122, 0.391], ["O", "8c", 0.1363, 0.1545, 0.5692], ["O", "8c", 0.1859, 0.6684, 0.8428], ["O", "8c", 0.2288, 0.0387, 0.0575], ["F", "8c", 0.0982, 0.7011, 0.1061]], "relaxed_in": "r²SCAN", "starting_structure": "a measured one from the Crystallography Open Database"}, "values": {"host_band_gap_eV": 4.49, "stable_charges": [2, 1, 0, -2, -3], "transition_levels": [{"charges": "+2/+1", "above_valence_band_eV": 0.42, "below_conduction_band_eV": 4.07}, {"charges": "+1/0", "above_valence_band_eV": 1.52, "below_conduction_band_eV": 2.96}, {"charges": "0/-2", "above_valence_band_eV": 3.12, "below_conduction_band_eV": 1.37}, {"charges": "-2/-3", "above_valence_band_eV": 4.02, "below_conduction_band_eV": 0.47}]}, "ground_state": {"method": "r²SCAN", "program": "our DFT code", "energy_above_hull_meV_per_atom": 0, "magnetic_order": "none"}, "notes_on_the_results": {"notes": ["VASP then ran HSE06 on seven of the defect's structures and on the perfect cell, with the atoms held. Those are the states that were stable in r²SCAN or might become so, with any other spin that lay lowest in PBEsol but that neither of the two could hold, and the hybrid hasn't tested any other charge. The valence-band top is the perfect cell's highest level, moved by r²SCAN's step from its k-point to the true top, and the gap of 4.5 eV is HSE06's by our DFT code.", "As the Fermi level rises through the gap, the defect's charge goes from +2 to +1, then 0, then −2, then −3. (+2/+1) lies 0.42 eV above the valence-band top and 4.07 eV below the conduction-band bottom. (+1/0) lies 1.52 eV above the valence-band top and 2.96 eV below the conduction-band bottom. (0/−2) lies 3.12 eV above the valence-band top and 1.37 eV below the conduction-band bottom. It takes more than one electron at once (negative U), and there the charge −1 lies 0.23 eV higher. (−2/−3) lies 4.02 eV above the valence-band top and 0.47 eV below the conduction-band bottom.", "Counting from the valence-band top, the study from r²SCAN's energies, in the same gap, has (+3/+1) at 0.34 eV; (+1/0) at 1.66 eV; (0/−1) at 2.86 eV; (−1/−2) at 3.22 eV; (−2/−3) at 4.03 eV.", "At a charge of −3, with two unpaired electrons and 86% of the atoms' spin on one Ni, it has 4 O at 1.86 to 2.06 Å, where V had 4 O at 1.62 to 1.96 Å. At a charge of −2, with three unpaired electrons and 65% of the atoms' spin on one Ni, it has 4 O at 1.78 to 2.03 Å and 1 F at 2.16 Å, where V had 4 O at 1.62 to 1.96 Å and 1 F at 2.04 Å. At a charge of 0, with one unpaired electron and 76% of the atoms' spin on one Ni, it has 4 O at 1.78 to 2.00 Å and 1 F at 1.89 Å, where V had 4 O at 1.62 to 1.96 Å and 1 F at 2.04 Å (of which 1 O is now 3.04 Å away), and lies 0.5 Å off the site, and one O atom has moved 1.9 Å off its site. At a charge of +1, with two unpaired electrons and 79% of the atoms' spin on one Ni and one O, it has 4 O at 1.72 to 1.99 Å and 1 F at 1.86 Å, where V had 4 O at 1.62 to 1.96 Å and 1 F at 2.04 Å (of which 1 O is now 3.04 Å away), and lies 0.5 Å off the site, and one O atom has moved 1.9 Å off its site. At a charge of +2, with one unpaired electron and 74% of the atoms' spin on one Ni, it has 5 O at 1.84 to 2.01 Å and 1 F at 1.97 Å, where V had 4 O at 1.62 to 1.96 Å and 1 F at 2.04 Å, and one O atom has moved 1.5 Å towards the defect's site, and two O have formed a bond of 1.44 Å.", "At a charge of −1, HSE06 leaves a force of 1.7 eV/Å, net of any in the perfect cell, on an atom of a localised state that misses being stable by 0.23 eV, so that state might gain up to some tenths of an eV by relaxing.", "In r²SCAN another spin lay about as low at a charge of 0 and −2. The hybrid may not have been run with that spin, so such a charge may be more stable than it seems here.", "In the study in r²SCAN, the last hole at a charge of +2 is bound hardly more deeply, if at all, than one that traps itself in the perfect crystal, which gains 0.69 eV with its self-interaction avoided. So it may belong or pass to the host, and that charge may not be stable. In the study in r²SCAN, the last electron at a charge of −3 is bound hardly more deeply, if at all, than one that traps itself in the perfect crystal, which gains 0.97 eV with its self-interaction avoided. So it may belong or pass to the host, and that charge may not be stable. In such a compound of V, HSE06's gap may be too wide as well as too narrow, and the levels' depths err with it."]}, "run_times": {"this_property": ["Our DFT code, r²SCAN single point (72 atoms, 12 k-points): 19 s on 16 vCPUs (AMD EPYC).", "Our DFT code, HSE06 single point with band energies (72 atoms, 4 k-points, bands at 1 k-point): 4.0 min on 32 vCPUs (AMD EPYC).", "Our DFT code, r²SCAN single point with band energies (72 atoms, 24 k-points, bands at 4 k-points): 27 s on 16 vCPUs (AMD EPYC).", "Our DFT code, r²SCAN DFPT Γ-point phonons, permittivity and Born charges with their ground state (72 atoms, 12 k-points, further k-points of its own for the field's response): 7.2 min on 16 vCPUs (AMD EPYC).", "pydefect, finite-size charge corrections, 51 runs: 2 to 5 s each on 4 vCPUs, summing to 2.5 min.", "Its runs, timed or not, include those on the perfect crystal, and the semilocal search for the defect's structures."]}}